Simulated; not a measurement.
{"formula": "CaLaPTe", "space_group": "R3m", "property": "electronic permittivity and Born charges", "method": {"name": "HSE06 perturbation theory, with the ions held, on the structure from r²SCAN+rVV10", "program": "dft", "known_error": "In our tests of HSE06 on 19 crystals without moments, the electronic permittivity was typically 2% from the measured one, and at worst 35% too low."}, "notes": ["The indices and the reflectance, at normal incidence, hold well below the gap and above the vibrations, and the polarisability is by Clausius and Mossotti's relation. A single permittivity is a mean over directions, and the single index and the reflectance follow from the mean electronic permittivity. The principal indices are listed lowest first, and the birefringence is their spread.", "Tensors have x along a and y in the plane of a and b, and a Born tensor is that of the atom at its site's listed position, with a row for each direction of the field.", "The structure's stability wasn't tested in HSE06.", "The values leave out spin–orbit coupling.", "The remaining notes are on the crystal's structure and ground state.", "Without spin–orbit coupling, a narrow gap in r²SCAN+rVV10 of a compound of Sb, Te, Hg or Tl can be too wide as well as too narrow.", "With spin–orbit coupling a gap in r²SCAN+rVV10 is usually too narrow, so it needn't be nearer the real one than the gap without."], "caution": "Some of these results are doubtful; see the notes after them.", "values": {"electronic_permittivity": 8.01, "refractive_index": 2.83, "principal_refractive_indices": [2.747, 2.872, 2.872], "birefringence": 0.125, "reflectance_below_the_gap": 0.228, "electronic_polarisability_Å3_per_formula_unit": 19.9, "electronic_permittivity_tensor": [[8.25, 0, 0], [0, 8.25, 0], [0, 0, 7.55]], "born_charges_e": [{"site": "Ca", "mean": 2.43, "tensor": [[2.23, 0, 0], [0, 2.23, 0], [0, 0, 2.83]]}, {"site": "La", "mean": 3.81, "tensor": [[4.25, 0, 0], [0, 4.25, 0], [0, 0, 2.93]]}, {"site": "P", "mean": -3.6, "tensor": [[-3.89, 0, 0], [0, -3.89, 0], [0, 0, -3.03]]}, {"site": "Te", "mean": -2.64, "tensor": [[-2.6, 0, 0], [0, -2.6, 0], [0, 0, -2.73]]}]}, "structure": {"cell": {"a": 4.367, "c": 21.616}, "sites": [["Ca", "3a", 0, 0, 0], ["La", "3a", 0, 0, 0.4789], ["P", "3a", 0, 0, 0.7426], ["Te", "3a", 0, 0, 0.2436]], "relaxed_in": "r²SCAN+rVV10", "starting_structure": "a calculated one from the Alexandria database"}, "ground_state": {"method": "r²SCAN+rVV10", "program": "dft", "energy_above_hull_meV_per_atom": 57, "magnetic_order": "none"}, "notes_on_the_results": {"notes": ["Those differ slightly, which adds to the error of any difference between the runs, and can by itself fail a check.", "The field's first k-mesh was too coarse, so HSE06's response is from a finer one.", "Where the gap without exact exchange is narrow or closed, as it is here, HSE06's electronic permittivity can be far off."]}, "run_times": {"this_property": ["HSE06 single point (4 atoms, 32 k-points): 14 s on 16 vCPUs (Intel Xeon).", "HSE06 DFPT permittivity and Born charges with their ground state (4 atoms, 32 k-points): 81 s on 16 vCPUs (AMD EPYC).", "r²SCAN DFPT permittivity and Born charges with their ground state (4 atoms, 32 k-points): 13 s on 4 vCPUs (AMD EPYC).", "r²SCAN DFPT permittivity and Born charges with their ground state (4 atoms, 108 k-points, 256-point k-mesh for the density and further k-points of its own for the field's response): 35 s on 4 vCPUs (AMD EPYC).", "HSE06 DFPT permittivity and Born charges with their ground state (4 atoms, 196 k-points, further k-points of its own for the field's response): 49 s on 32 vCPUs (AMD EPYC).", "Together these used 55 vCPU-minutes."]}}